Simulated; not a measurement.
{"formula": "LiNb3O8", "space_group": "Cm", "property": "Bader charges", "method": {"name": "r²SCAN, with Bader's analysis of the density", "program": "our DFT code", "known_error": "In our tests on over 100 crystals, our DFT code's and VASP's mean charges of an element differed by 0.01 e in the median, and by about 0.3 e at most, in perchlorates, where our DFT code's match a calculation with all the electrons."}, "notes": ["Sites are numbered by element in the order of the structure's list, and are given only where an element's atoms differ by 0.05 e or more.", "A Bader charge is not an oxidation state: in a salt it's usually smaller, and in an alloy it also counts how the atoms share the space.", "Our own script averages the atoms' charges, and gives any maximum of the density on a bond between two like atoms of a non-metal or metalloid to those atoms.", "The remaining notes are on the crystal's structure and ground state.", "The gap in r²SCAN is typically 20 to 30% too narrow, by our tests."], "values": {"mean_charges_e": {"Li": 0.91, "Nb": 2.86, "O": -1.19}, "charges_of_unlike_sites_e": {"Nb1": 2.83, "Nb2": 2.84, "Nb3": 2.91, "O1": -1.03, "O2": -1.19, "O3": -1.22, "O4": -1.15, "O5": -1.21, "O6": -1.24, "O7": -1.21, "O8": -1.25}, "mean_basin_volumes_Å3": {"Li": 3.2, "Nb": 9.5, "O": 15.6}}, "structure": {"cell": {"a": 12.977, "b": 3.835, "c": 6.747, "beta": 107.84}, "sites": [["Li", "2a", 0, 0, 0], ["Nb", "2a", 0.0806, 0, 0.5609], ["Nb", "2a", 0.2819, 0, 0.0128], ["Nb", "2a", 0.3826, 0, 0.6104], ["O", "2a", 0.0473, 0, 0.2917], ["O", "2a", 0.1336, 0, 0.9101], ["O", "2a", 0.2365, 0, 0.6327], ["O", "2a", 0.3168, 0, 0.3038], ["O", "2a", 0.4239, 0, 0.9029], ["O", "2a", 0.5433, 0, 0.5917], ["O", "2a", 0.8038, 0, 0.9876], ["O", "2a", 0.9201, 0, 0.6017]], "relaxed_in": "r²SCAN", "starting_structure": "a calculated one from the Alexandria database"}, "ground_state": {"method": "r²SCAN", "program": "our DFT code", "energy_above_hull_meV_per_atom": 63, "magnetic_order": "none"}, "notes_on_the_results": {"notes": ["The basins leave out 2% of the cell, where the density is under 0.001 electrons per bohr³.", "The remaining notes are on the crystal's structure and ground state.", "The crystal lies 63 meV per atom above another structure of this formula, a measured one (COD 9015591) in space group P2_1/c."]}, "run_times": {"this_property": ["Our DFT code, r²SCAN single point with Bader charges (12 atoms, 240 k-points): 28 s on 4 vCPUs (AMD EPYC)."]}}